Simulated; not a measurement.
{"formula": "TiFeNiGa", "space_group": "F-43m", "property": "magnetocrystalline anisotropy and orbital moments", "method": {"name": "r²SCAN with spin–orbit coupling, in the projected form, by second variation, summed by tetrahedra", "program": "dft", "known_error": "On 20 ferromagnetic metals in our tests, given their measured structures and orders, it had the measured easy direction for 16 and the anisotropy constant within a factor of two for 10, but another order can reverse its sign. r²SCAN has no unique form for spins that can tilt. On 60 random magnets with small cells, in the DFT code but with smearing, older PAW data and coarser k-meshes, the spin–orbit part in its multicollinear form, which we trust less, differed from the projected form's by a median of 21%, and had the other sign for 6. In the projected form, second variation came within 10% of self-consistent runs for 56 of the 58 of those that had both."}, "notes": ["The anisotropy is for 0 K, and includes the dipolar energy. We haven't tested the orbital moments against measurements.", "The remaining notes are on the crystal's structure and ground state.", "r²SCAN puts the magnetic metals Cr, Fe and Co too low in energy beside many of their compounds, so one that has been made can seem unstable, most of all where that element is among its competing phases.", "r²SCAN can give a metal moments that are too large, or that the real one lacks, and can choose the wrong order."], "values": {"anisotropy_constant_MJ_per_m3": -0.16, "anisotropy_energy_meV_per_magnetic_atom": -0.051, "easy_plane_at_right_angles_to": "c", "direction_is_clear_of_the_k_point_error": true, "orbital_moments_μB": {"spins along c": {"Fe": 0.028, "Ni": 0.019}, "spins along a": {"Fe": 0.03, "Ni": 0.012}}}, "structure": {"cell": {"a": 5.849}, "sites": [["Ti", "4a", 0, 0, 0], ["Fe", "4c", 0.25, 0.25, 0.25], ["Ni", "4d", 0.75, 0.75, 0.75], ["Ga", "4b", 0.5, 0.5, 0.5]], "relaxed_in": "r²SCAN", "starting_structure": "a calculated one from the Open Quantum Materials Database"}, "ground_state": {"method": "r²SCAN", "program": "dft", "energy_above_hull_meV_per_atom": 30, "magnetic_order": "antiferromagnetic"}, "notes_on_the_results": {"notes": ["In the calculated order, spins are opposed in 2/3 of the Fe–Fe pairs at 4.14 Å and in none at 5.85 Å. The real crystal's pattern can be another.", "Spin–orbit coupling is added to the collinear state by second variation. In r²SCAN the spin moments within atomic spheres are Fe ±1.76, Ni ±0.23 μB.", "The spins lie in the plane at right angles to c. Along c they cost 0.051 meV per magnetic atom more, so K = −0.163 MJ/m³, to within about 0.011 from the k-points and how they are summed. The order has less symmetry than the crystal, and this is for the domain whose spins are reversed by the shortest step along [011] and kept by that along [110].", "In meV per magnetic atom, the energy along a less that along c is made of −0.0343 from spin–orbit coupling in second variation with smearing, −0.0009 from removing the smearing and −0.0159 from the dipolar fields between the atoms (without a sample's shape). Half the change in each element's spin–orbit energy is Ti +0.0061, Fe −0.0595, Ni +0.0131, Ga +0.0055. That splits what two elements cause together equally between them, and would add up to the first part if second order were exact.", "Orbital moments are means over a site's atoms, projected on orthogonalised (Löwdin) atomic orbitals, in second variation, and positive where parallel to the atom's spin.", "The dipolar part is summed over the spin density of the run without spin–orbit coupling. It leaves out each atom's field on itself, taking an atom to be all the points that lie nearest to it. With touching spheres as the atoms, it would be −0.0154 meV per magnetic atom, in place of −0.0159.", "In its projected form, r²SCAN sees the spin density only along the direction that is being tested, so a tilt of the spins away from that direction has no exchange field.", "The finest k-mesh has 4,536 points. The directions' energies are summed on it by tetrahedra, which have no smearing but converge more slowly with the k-mesh. The density, the spin and orbital moments and the elements' shares have a Gaussian smearing of 0.1 eV. The PAW data and the cutoff, of 561 eV, are the defaults of the DFT code."]}, "run_times": {"this_property": ["r²SCAN single point (8 atoms, 567 k-points, spin-polarised): 39 s on 4 vCPUs (Intel Xeon).", "NumPy and SciPy, dipolar sum over the spin density: 4 s on 4 vCPUs (Intel Xeon).", "r²SCAN single point with force-theorem magnetic anisotropy, continued from the converged state (8 atoms, 567 k-points, 4,536-point k-mesh for the non-self-consistent bands, spin-polarised): 5.5 min on 4 vCPUs (Intel Xeon).", "Together these used 25 vCPU-minutes."]}}